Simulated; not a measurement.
{"formula": "Sc3RhC4", "space_group": "Immm", "property": "Raman spectrum", "method": {"name": "harmonic modes at Γ, from force constants by perturbation theory in r²SCAN", "program": "The DFT code, with our own scripts for the modes and their symmetries", "known_error": "In our tests on 8 metals, half of 23 measured Raman lines were met within 2.1%, but three were 13 to 15% off."}, "notes": ["Only a few kinds of bond are examined in naming a mode's motion, so it may also stretch others.", "The lines' areas aren't calculated.", "The k-points can move a metal's low modes far: in our tests a denser mesh raised one by half in one metal, and made a large imaginary one real in another.", "Wavevectors q are in the reciprocal axes of the conventional cell.", "The remaining notes are on the crystal's structure and ground state.", "A measured crystal that otherwise matches it is reported with a distortion to a lower symmetry, which the calculated one lacks."], "caution": "Some of these results are doubtful; see the notes after them.", "values": {"lines_allowed_by_symmetry": 9, "strongest_line_cm-1": null, "strongest_line_percent_of_area": null, "strongest_line_efficiency_1e-9_per_cm_per_sr": null, "total_efficiency_1e-9_per_cm_per_sr": null, "lines": [{"frequency_cm-1": 228, "symmetry": "B2g", "kinetic_energy_and_motion": "Sc 96%"}, {"frequency_cm-1": 298, "symmetry": "B3g", "kinetic_energy_and_motion": "Sc 87%"}, {"frequency_cm-1": 304, "symmetry": "Ag", "kinetic_energy_and_motion": "Sc 98%"}, {"frequency_cm-1": 349, "symmetry": "B2g", "kinetic_energy_and_motion": "C 96%; shifts C₂ groups"}, {"frequency_cm-1": 420, "symmetry": "B3g", "kinetic_energy_and_motion": "C 88%; shifts C₂ groups"}, {"frequency_cm-1": 471, "symmetry": "B1g", "kinetic_energy_and_motion": "C 100%; turns C₂ groups"}, {"frequency_cm-1": 534, "symmetry": "Ag", "kinetic_energy_and_motion": "C 99%; shifts C₂ groups"}, {"frequency_cm-1": 609, "symmetry": "B3g", "kinetic_energy_and_motion": "C 99%; turns C₂ groups"}, {"frequency_cm-1": 1114, "symmetry": "Ag", "kinetic_energy_and_motion": "C 100%; stretches C–C"}], "optical_modes_by_where_symmetry_allows_them": {"Raman": "3Ag + B1g + 2B2g + 3B3g", "infrared": "4B1u + 4B2u + 3B3u", "neither Raman nor infrared": "Au"}}, "structure": {"cell": {"a": 3.396, "b": 4.471, "c": 12.209}, "sites": [["Sc", "2a", 0, 0, 0], ["Sc", "4j", 0.5, 0, 0.3109], ["Rh", "2c", 0.5, 0.5, 0], ["C", "8l", 0, 0.3393, 0.3713]], "relaxed_in": "r²SCAN", "starting_structure": "a calculated one from the Materials Project"}, "ground_state": {"method": "r²SCAN", "program": "dft", "energy_above_hull_meV_per_atom": 0, "magnetic_order": "none"}, "notes_on_the_results": {"notes": ["In r²SCAN the crystal has no gap, so any laser would be in resonance.", "Its harmonic spectrum, by frozen waves, has a mode of 121i cm⁻¹ at q = (1/2, 1/2, 0), so the crystal may distort at 0 K, and all of this is for the undistorted structure."]}, "run_times": {"this_property": ["r²SCAN DFPT Γ-point phonons with their ground state (8 atoms, 960 k-points): 9.9 min on 16 vCPUs (AMD EPYC)."]}}